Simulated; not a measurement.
{"material": "amorphous SiO₂/largely crystalline HfO₂ with an oxide layer of 50% Ba and 50% La, at 3.6×10¹⁴ cations/cm²", "family": "thinner and thicker dipole layers between amorphous silica and largely crystalline hafnia", "design": {"dopant": "La", "codopant": "Ba", "share": 50, "cations": 4}, "added_cations_1e14_per_cm2": {"Ba": 1.81, "La": 1.81}, "method": "Learned potentials made this structure. NEP89 quenched the two films, and PET-MAD relaxed them, and then, with every mass set to 25 u, melted the middle of the stack at 5000 K, held it at 3200 K for 4.5 ps, cooled it to 1400 K in 9 ps and then to 100 K, and relaxed it. r²SCAN at 500 eV (PAW, Γ point, dipole correction) then relaxed it for up to 12 steps, towards 0.12 eV/Å. Atoms tagged 0 stayed where the potentials put them, and those tagged 2 moved as one body. The undoped stacks' and crystalline oxides' values were calculated beforehand in the DFT code, with the same PAW files. A threshold shift is the vacuum step of a blank, which is the same stack with a layer of HfO₂, less this stack's. The blank's layer has as many cations as this one. What HSE06 adds to the blank is taken from a blank with eight. No cell was tested for whether bonds still join the silica to the hafnia.", "check_against_measurements": "At this dose the method failed its check. With La, Al and Y, mean shifts from the blank were 0.165 V off, where predicting no shift gives 0.166, though the three came out in the measured order. From the stack with no layer, which wasn't the check's zero, they were 0.05 V off. The measured values were interpolated or scaled from other doses, and the other elements and quantities are unchecked at this one. No measured shift was compared for Ba. Measured with La alone, in other stacks: −55 mV for each 10¹⁴/cm² (Suarez-Segovia et al., IEEE Electron Device Letters), and −0.35 V from a cap of unknown dose (Sato et al., VLSI Symposium 2008).", "limits": "There is no silicon channel, gate metal or fixed charge, and the layer was put at the interface by hand. The potentials have no explicit long-range electrostatics. PET-MAD's energies favour large dipoles more than r²SCAN's do, so it probably exaggerates differences between layers. The slab's free faces can set its gap. The melt's height is fixed by an assumed volume for each oxide, which the added thickness mostly repeats.", "note": "This is one small glass. Its step scatters from glass to glass by 0.6 to 1.2 V, depending on the layer, so only the mean of many is a prediction. A state's shares are as the DFT code divides it among the atoms, and another division would give other shares.", "zero_of_the_shifts": "The blank only adds HfO₂ to HfO₂, which should shift nothing, yet its vacuum step lies 0.21 ± 0.05 V from that of the stack with no layer, for an unknown cause. So the zero of these shifts is unsure by about that much, and those from the blank were mostly more negative than the measured ones.", "threshold_shift_of_all_cells_V": {"mean": -0.642, "standard_error": 0.069, "cells": 128, "mean_from_the_stack_with_no_layer": -0.429}, "r2SCAN": {"vacuum_step_hafnia_less_silica_eV": -0.841, "slab_gap_eV": 4.34, "highest_filled_state_shares": {"O": 0.92, "Si": 0.0, "Hf": 0.03, "La": 0.02, "Ba": 0.02}, "lowest_empty_state_shares": {"O": 0.42, "Si": 0.0, "Hf": 0.56, "La": 0.02, "Ba": 0.01}, "threshold_shift_V": -0.547, "largest_force_left_eV_per_angstrom": 0.097, "dopants": {"Ba": {"effective_coordination_number": 4.92, "oxygen_bond_angstrom": 2.667, "share_of_its_oxygens_on_Si": 0.45, "share_of_its_oxygens_on_Hf": 0.64}, "La": {"effective_coordination_number": 4.97, "oxygen_bond_angstrom": 2.399, "share_of_its_oxygens_on_Si": 0.5, "share_of_its_oxygens_on_Hf": 0.5}}, "Si_O_Si_bridges": 46, "oxygens_on_one_Si": 5, "O_O_bonds": 0}, "structure_from_the_learned_potentials": {"cell_angstrom": [10.5, 10.5, 28.0], "elements": "O O Si O Si O O O O O Si Si O O O O O O O Si O O Si O O O O O Si O O O O Si O Si O Si O O Si O O O Si O O O Si O Si Si Si Si Si O O O O O O O O O Si Si Si Si O Si O Si O O O Hf O O O O O O O Hf Hf O O O O O Hf Hf O O O O O O Hf Hf O O Hf O Hf O O Hf Hf O Hf Hf O O Hf O Hf O O Hf O O O O O O Hf O Hf O O Hf O O O Hf O Hf Hf O O Hf Hf O La O La Ba O O Ba O O", "tags": "111011001000011111000100110010101011101010011011010000000011000001111111212212121112222111212211112111111221122112221222212122221122111211222112111111111", "positions_angstrom": [[2.617, 3.642, 11.848], [10.283, 4.617, 9.516], [1.288, 0.709, 9.268], [2.556, 7.418, 8.651], [10.247, 2.025, 13.856], [5.042, 10.151, 14.104], [2.048, 0.667, 7.824], [3.734, 3.728, 5.891], [1.308, 9.636, 9.76], [0.396, 8.59, 7.607], [4.088, 7.032, 8.301], [5.14, 9.681, 6.772], [4.251, 5.845, 7.213], [0.886, 1.799, 12.685], [5.082, 8.25, 11.951], [7.565, 3.721, 12.459], [0.19, 7.254, 9.842], [0.954, 5.61, 11.661], [7.866, 5.01, 7.502], [4.957, 4.532, 6.575], [5.914, 10.472, 7.973], [8.272, 10.477, 9.124], [1.022, 4.642, 8.464], [4.654, 8.32, 7.511], [6.107, 2.066, 13.47], [6.631, 8.848, 10.188], [7.579, 8.41, 7.802], [7.849, 2.363, 8.241], [7.429, 1.844, 12.363], [9.134, 9.117, 5.73], [8.727, 1.509, 13.404], [1.551, 3.405, 7.553], [7.083, 4.328, 9.864], [1.189, 8.236, 8.955], [6.663, 0.392, 11.787], [10.233, 5.883, 10.581], [7.452, 8.642, 12.904], [7.139, 3.821, 8.321], [3.537, 6.067, 11.662], [9.204, 5.132, 5.359], [2.395, 5.05, 11.094], [6.347, 9.361, 5.696], [3.873, 10.435, 6.099], [2.305, 4.93, 9.478], [6.525, 9.279, 11.772], [7.524, 7.031, 5.615], [6.201, 5.88, 11.795], [10.327, 1.438, 9.189], [2.306, 0.413, 6.241], [2.161, 1.504, 10.385], [7.704, 5.474, 5.953], [7.001, 9.549, 8.797], [0.225, 5.644, 5.746], [2.143, 3.384, 6.011], [7.676, 8.526, 6.177], [5.615, 3.677, 7.792], [6.231, 4.824, 5.547], [2.024, 1.841, 5.507], [4.939, 6.726, 9.62], [8.291, 1.992, 10.878], [0.423, 7.21, 5.29], [0.58, 5.734, 7.34], [1.295, 9.807, 5.575], [1.266, 4.502, 5.182], [0.193, 8.676, 6.015], [4.97, 6.78, 11.231], [7.424, 4.879, 11.331], [8.688, 1.495, 9.399], [8.793, 5.818, 11.294], [4.73, 1.204, 13.859], [3.573, 1.386, 12.669], [2.307, 2.017, 11.92], [9.176, 6.865, 20.984], [2.176, 0.514, 17.196], [7.427, 9.617, 22.757], [5.68, 8.328, 22.377], [9.038, 0.102, 17.138], [2.181, 4.345, 20.794], [3.988, 0.254, 19.084], [3.931, 1.935, 22.816], [0.323, 6.808, 15.311], [3.723, 2.993, 18.356], [2.168, 8.01, 17.124], [9.183, 3.086, 22.382], [0.428, 0.501, 21.283], [5.685, 4.336, 20.797], [0.432, 1.935, 22.811], [5.789, 0.175, 17.155], [0.338, 0.275, 19.055], [7.473, 2.935, 19.042], [9.178, 8.329, 22.376], [9.169, 9.269, 18.714], [3.924, 9.619, 22.752], [7.428, 7.177, 22.804], [3.918, 5.452, 19.121], [9.141, 7.926, 17.124], [7.456, 5.45, 19.104], [5.68, 7.979, 17.014], [7.428, 5.746, 21.277], [7.417, 1.47, 17.634], [7.431, 0.216, 19.206], [2.146, 5.392, 17.1], [5.645, 9.306, 18.686], [8.951, 2.675, 16.945], [2.194, 9.426, 18.629], [3.926, 7.179, 22.803], [3.929, 4.374, 22.749], [2.16, 4.24, 18.719], [0.226, 1.304, 17.181], [0.424, 9.62, 22.748], [3.927, 5.748, 21.277], [7.399, 6.741, 17.401], [9.076, 5.325, 17.091], [7.433, 1.933, 22.818], [3.929, 0.501, 21.29], [0.43, 4.376, 22.745], [3.9, 6.763, 17.299], [5.682, 9.587, 20.799], [2.179, 6.867, 20.979], [5.683, 3.083, 22.384], [2.182, 1.615, 20.995], [0.588, 2.983, 18.3], [5.678, 6.861, 20.987], [0.379, 5.452, 19.102], [2.176, 9.591, 20.794], [9.181, 4.34, 20.794], [2.182, 3.087, 22.38], [5.682, 1.612, 21.002], [4.135, 1.406, 17.154], [10.166, 3.598, 14.255], [9.179, 1.615, 20.998], [7.43, 0.498, 21.29], [5.888, 2.702, 17.101], [7.385, 8.194, 18.912], [3.909, 6.68, 15.305], [2.178, 8.331, 22.373], [0.44, 8.259, 18.876], [5.678, 4.094, 18.641], [0.428, 5.75, 21.272], [7.433, 4.373, 22.752], [9.173, 9.59, 20.797], [9.184, 4.071, 18.633], [0.445, 6.823, 17.281], [0.429, 7.18, 22.799], [8.154, 4.357, 15.026], [0.192, 1.128, 15.139], [5.582, 7.998, 14.532], [1.964, 5.192, 14.426], [5.696, 5.442, 17.213], [4.036, 1.832, 15.21], [9.398, 8.779, 14.605], [7.462, 6.544, 15.297], [3.925, 8.227, 18.85]]}, "structure_after_r2SCAN": {"cell_angstrom": [10.5, 10.5, 28.0], "elements": "O O Si O Si O O O O O Si Si O O O O O O O Si O O Si O O O O O Si O O O O Si O Si O Si O O Si O O O Si O O O Si O Si Si Si Si Si O O O O O O O O O Si Si Si Si O Si O Si O O O Hf O O O O O O O Hf Hf O O O O O Hf Hf O O O O O O Hf Hf O O Hf O Hf O O Hf Hf O Hf Hf O O Hf O Hf O O Hf O O O O O O Hf O Hf O O Hf O O O Hf O Hf Hf O O Hf Hf O La O La Ba O O Ba O O", "tags": "111011001000011111000100110010101011101010011011010000000011000001111111212212121112222111212211112111111221122112221222212122221122111211222112111111111", "positions_angstrom": [[2.604, 3.606, 11.824], [10.271, 4.605, 9.499], [1.275, 0.702, 9.244], [2.556, 7.418, 8.651], [10.261, 1.903, 13.725], [5.082, 10.109, 13.951], [2.048, 0.667, 7.824], [3.734, 3.728, 5.891], [1.297, 9.638, 9.761], [0.396, 8.59, 7.607], [4.088, 7.032, 8.301], [5.14, 9.681, 6.772], [4.251, 5.845, 7.213], [0.903, 1.683, 12.557], [5.032, 8.229, 11.895], [7.576, 3.722, 12.419], [0.195, 7.251, 9.845], [0.938, 5.574, 11.639], [7.866, 5.01, 7.502], [4.957, 4.532, 6.575], [5.914, 10.472, 7.973], [8.276, 10.463, 9.126], [1.022, 4.642, 8.464], [4.654, 8.32, 7.511], [6.087, 2.047, 13.365], [6.59, 8.827, 10.156], [7.579, 8.41, 7.802], [7.849, 2.363, 8.241], [7.413, 1.805, 12.29], [9.134, 9.117, 5.73], [8.719, 1.458, 13.297], [1.551, 3.405, 7.553], [7.069, 4.338, 9.85], [1.189, 8.236, 8.955], [6.669, 0.363, 11.706], [10.224, 5.871, 10.56], [7.416, 8.586, 12.834], [7.139, 3.821, 8.321], [3.522, 6.033, 11.642], [9.204, 5.132, 5.359], [2.384, 5.018, 11.08], [6.347, 9.361, 5.696], [3.873, 10.435, 6.099], [2.303, 4.924, 9.467], [6.477, 9.257, 11.738], [7.524, 7.031, 5.615], [6.178, 5.862, 11.782], [10.318, 1.427, 9.159], [2.306, 0.413, 6.241], [2.182, 1.538, 10.281], [7.704, 5.474, 5.953], [7.001, 9.549, 8.797], [0.225, 5.644, 5.746], [2.143, 3.384, 6.011], [7.676, 8.526, 6.177], [5.615, 3.677, 7.792], [6.231, 4.824, 5.547], [2.024, 1.841, 5.507], [4.937, 6.689, 9.604], [8.268, 2.007, 10.83], [0.423, 7.21, 5.29], [0.58, 5.734, 7.34], [1.295, 9.807, 5.575], [1.266, 4.502, 5.182], [0.193, 8.676, 6.015], [4.945, 6.75, 11.209], [7.414, 4.887, 11.31], [8.686, 1.485, 9.375], [8.779, 5.831, 11.268], [4.721, 1.147, 13.717], [3.617, 1.312, 12.487], [2.326, 1.975, 11.826], [9.036, 6.705, 20.778], [2.051, 0.367, 17.002], [7.286, 9.458, 22.552], [5.539, 8.169, 22.172], [8.915, -0.04, 16.921], [2.041, 4.185, 20.589], [3.866, 0.115, 18.88], [3.79, 1.775, 22.611], [0.181, 6.58, 15.142], [3.573, 2.852, 18.143], [2.028, 7.88, 16.924], [9.043, 2.926, 22.177], [0.288, 0.341, 21.078], [5.544, 4.177, 20.592], [0.292, 1.775, 22.606], [5.654, 0.026, 16.941], [0.196, 0.137, 18.85], [7.352, 2.779, 18.84], [9.037, 8.17, 22.171], [9.037, 9.132, 18.511], [3.784, 9.459, 22.546], [7.288, 7.017, 22.599], [3.785, 5.305, 18.928], [9.02, 7.788, 16.945], [7.322, 5.287, 18.911], [5.569, 7.841, 16.858], [7.288, 5.586, 21.072], [7.285, 1.334, 17.424], [7.293, 0.072, 18.99], [2.041, 5.265, 16.922], [5.521, 9.176, 18.493], [8.833, 2.538, 16.742], [2.059, 9.28, 18.422], [3.785, 7.019, 22.598], [3.788, 4.214, 22.544], [2.035, 4.094, 18.528], [0.104, 1.162, 16.999], [0.284, 9.46, 22.543], [3.787, 5.588, 21.072], [7.277, 6.599, 17.246], [8.965, 5.203, 16.944], [7.292, 1.773, 22.613], [3.789, 0.341, 21.084], [0.29, 4.216, 22.54], [3.778, 6.635, 17.134], [5.542, 9.428, 20.594], [2.039, 6.708, 20.774], [5.543, 2.923, 22.179], [2.041, 1.455, 20.79], [0.47, 2.85, 18.078], [5.538, 6.702, 20.782], [0.25, 5.3, 18.907], [2.036, 9.431, 20.588], [9.04, 4.18, 20.589], [2.041, 2.927, 22.174], [5.541, 1.452, 20.797], [4.004, 1.26, 16.962], [10.252, 3.463, 14.148], [9.039, 1.456, 20.793], [7.29, 0.338, 21.085], [5.741, 2.549, 16.94], [7.262, 8.049, 18.74], [3.826, 6.597, 15.143], [2.037, 8.171, 22.168], [0.31, 8.12, 18.688], [5.538, 3.946, 18.442], [0.287, 5.59, 21.067], [7.293, 4.214, 22.547], [9.032, 9.431, 20.592], [9.061, 3.911, 18.446], [0.317, 6.664, 17.11], [0.289, 7.02, 22.594], [8.213, 4.316, 14.83], [0.156, 0.935, 14.964], [5.533, 7.91, 14.432], [1.978, 5.047, 14.326], [5.565, 5.303, 17.034], [3.936, 1.749, 15.026], [9.398, 8.683, 14.464], [7.355, 6.439, 15.147], [3.79, 8.093, 18.66]]}, "run_times": ["melt and quench of 2 cells with the learned potential PET-MAD, 64 runs (153 atoms): 1,863 to 4,908 s each on 4 vCPUs (AMD EPYC, Intel Xeon).", "r²SCAN relaxation, 128 runs (153 atoms): 119 to 816 s each on 16 vCPUs (AMD EPYC, Intel Xeon).", "HSE06 single point, 4 runs (153 atoms): 329 to 444 s each on 16 vCPUs (AMD EPYC)."]}